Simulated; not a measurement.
{"material": "amorphous SiO₂/largely crystalline HfO₂ with an oxide layer of 75% Lu and 25% Sn", "family": "dipole layers between amorphous silica and largely crystalline hafnia", "design": {"dopant": "Sn", "codopant": "Lu", "share": 75}, "added_cations_1e14_per_cm2": {"Lu": 5.44, "Sn": 1.81}, "method": "Learned potentials made this structure. NEP89 quenched the two films, and PET-MAD relaxed them, and then, with every mass set to 25 u, melted the middle of the stack at 5000 K, held it at 3200 K for 4.5 ps, cooled it to 1400 K in 9 ps and then to 100 K, and relaxed it. r²SCAN at 500 eV (PAW, Γ point, dipole correction) then relaxed it for up to 12 steps, towards 0.12 eV/Å. Atoms tagged 0 stayed where the potentials put them, and those tagged 2 moved as one body. The undoped stacks' and crystalline oxides' values were calculated beforehand in the DFT code, with the same PAW files. A threshold shift is the vacuum step of a blank, which is the same stack with a layer of HfO₂, less this stack's.", "check_against_measurements": "This method missed its check: for six elements, differences between mean shifts were 0.32 V off, where 0.25 was allowed and predicting no change gives 0.44. That supports a large change's direction, and not its size. The other quantities are unchecked. No measured shift was compared for Lu. No measured shift was compared for Sn.", "limits": "There is no silicon channel, gate metal or fixed charge, and the layer was put at the interface by hand. The potentials have no explicit long-range electrostatics. PET-MAD's energies favour large dipoles more than r²SCAN's do, so it probably exaggerates differences between layers. The slab's free faces can set its gap. The melt's height is fixed by an assumed volume for each oxide, which the added thickness mostly repeats.", "note": "This is one small glass. Its step scatters from glass to glass by 0.6 to 1.2 V, depending on the layer, so only the mean of many is a prediction. A state's shares are as the DFT code divides it among the atoms, and another division would give other shares.", "zero_of_the_shifts": "The blank only adds HfO₂ to HfO₂, which should shift nothing, yet its vacuum step lies 0.26 ± 0.05 V from that of the stack with no layer, for an unknown cause. So the zero of these shifts is unsure by about that much, and those from the blank were mostly more negative than the measured ones.", "threshold_shift_of_all_cells_V": {"mean": -0.332, "standard_error": 0.072, "cells": 120, "mean_from_the_stack_with_no_layer": -0.061}, "r2SCAN": {"vacuum_step_hafnia_less_silica_eV": -1.573, "slab_gap_eV": 3.375, "highest_filled_state_shares": {"Si": 0.0, "O": 0.91, "Hf": 0.03, "Lu": 0.05, "Sn": 0.0}, "lowest_empty_state_shares": {"Si": 0.04, "O": 0.57, "Hf": 0.02, "Lu": 0.03, "Sn": 0.34}, "threshold_shift_V": 0.952, "largest_force_left_eV_per_angstrom": 0.077, "dopants": {"Lu": {"effective_coordination_number": 5.19, "oxygen_bond_angstrom": 2.203, "share_of_its_oxygens_on_Si": 0.63, "share_of_its_oxygens_on_Hf": 0.52}, "Sn": {"effective_coordination_number": 4.27, "oxygen_bond_angstrom": 2.0, "share_of_its_oxygens_on_Si": 0.62, "share_of_its_oxygens_on_Hf": 0.12}}, "Si_O_Si_bridges": 36, "oxygens_on_one_Si": 24, "O_O_bonds": 0}, "structure_from_the_learned_potentials": {"cell_angstrom": [10.5, 10.5, 30.0], "elements": "Si O O Si Si O O O O Si O O O Si O Si O Si O O O O Si O Si Si Si Si O O Si O O O Si Si Si Si O O O O Si O O O Si O O O O O O O O Si O O O O O O O O O Si O Si O Si O Si O O O Hf O O Hf O Hf Hf Hf O O Hf Hf O Hf O O O Hf O Hf O O O O O Hf Hf O O Hf O Hf O O O O O O Hf Hf O O Hf O O O O O Hf O Hf O O O Hf O Hf O O O Hf Hf O O Hf O O O O O O O O Lu Lu O Lu Sn O O O Lu O Lu Lu O O O Sn O", "tags": "011110101110101011011100011100110011010010000101001111111101111000100001212211212121211222211211112122212211112111122122121122222212211212112121111111111111111111111", "positions_angstrom": [[6.169, 8.598, 8.872], [1.352, 2.066, 15.239], [9.691, 3.156, 10.132], [10.028, 9.868, 11.162], [8.169, 7.211, 17.092], [3.147, 6.063, 7.113], [2.982, 5.388, 11.253], [7.966, 6.501, 6.37], [5.592, 8.133, 10.321], [7.932, 0.573, 14.583], [7.707, 3.979, 18.984], [3.481, 0.656, 8.533], [9.103, 8.526, 17.385], [1.668, 5.991, 7.803], [9.05, 10.013, 15.068], [1.436, 3.488, 6.504], [7.415, 7.249, 15.644], [8.318, 3.426, 13.865], [7.749, 8.847, 9.064], [10.323, 1.132, 18.423], [5.024, 1.179, 10.553], [1.113, 10.128, 11.612], [9.06, 3.06, 6.85], [9.16, 4.525, 7.494], [2.323, 1.757, 8.721], [10.158, 3.914, 11.515], [4.353, 5.01, 12.026], [1.684, 6.242, 10.869], [2.502, 4.258, 5.491], [5.231, 5.897, 5.713], [8.746, 7.805, 9.78], [7.101, 6.749, 18.244], [0.892, 1.212, 9.242], [1.892, 6.64, 9.283], [6.314, 7.161, 11.412], [9.068, 4.648, 19.658], [6.396, 6.218, 6.857], [2.181, 2.942, 16.27], [6.425, 4.864, 7.794], [9.197, 1.808, 7.883], [4.279, 5.419, 13.559], [5.918, 7.503, 7.713], [6.14, 3.351, 7.217], [2.119, 2.193, 7.168], [5.834, 2.175, 8.287], [2.919, 2.675, 9.942], [3.899, 4.96, 6.14], [6.285, 7.636, 12.98], [10.445, 3.09, 5.909], [4.702, 3.563, 6.468], [1.638, 7.549, 11.86], [3.154, 1.413, 12.41], [0.328, 5.36, 11.104], [0.641, 2.989, 12.346], [5.629, 5.726, 11.289], [3.875, 2.163, 11.206], [4.637, 3.443, 11.803], [9.291, 0.583, 10.368], [7.493, 2.953, 6.335], [3.672, 3.386, 15.833], [7.934, 7.148, 11.059], [10.089, 8.558, 10.212], [1.494, 9.455, 13.978], [9.209, 6.753, 8.701], [0.376, 6.528, 6.883], [5.028, 0.92, 8.951], [9.18, 9.532, 12.448], [9.854, 1.72, 9.366], [5.696, 10.062, 8.451], [9.309, 6.097, 7.253], [1.32, 4.409, 7.864], [2.002, 8.991, 12.502], [7.299, 10.127, 22.691], [6.715, 3.705, 14.139], [2.045, 2.392, 24.457], [5.55, 3.763, 22.982], [7.229, 9.14, 19.038], [4.64, 6.193, 16.673], [3.801, 6.347, 24.084], [2.144, 9.534, 16.91], [2.049, 3.762, 22.984], [5.55, 10.231, 19.217], [9.048, 9.013, 22.984], [5.585, 3.482, 20.84], [5.552, 5.201, 24.508], [7.213, 2.293, 20.416], [0.334, 7.724, 20.395], [7.298, 7.601, 22.5], [0.301, 6.348, 24.084], [0.296, 7.6, 22.5], [9.049, 7.643, 24.457], [10.327, 3.868, 18.918], [0.006, 5.598, 15.729], [5.551, 10.452, 24.507], [1.964, 4.62, 18.822], [6.266, 3.635, 16.892], [9.048, 3.598, 20.942], [3.213, 6.36, 18.742], [2.046, 7.642, 24.459], [7.208, 1.402, 15.801], [2.048, 9.012, 22.986], [7.301, 6.348, 24.083], [3.794, 7.6, 22.501], [6.782, 10.101, 13.886], [0.299, 1.099, 24.082], [0.299, 10.126, 22.694], [1.863, 0.353, 18.386], [5.587, 1.032, 20.687], [2.15, 8.468, 20.883], [0.457, 9.291, 19.105], [0.295, 2.35, 22.498], [5.551, 6.31, 20.275], [3.914, 0.864, 18.771], [0.213, 2.174, 20.33], [7.211, 7.477, 20.237], [9.049, 10.451, 24.508], [3.792, 2.35, 22.498], [3.304, 7.696, 16.977], [0.301, 4.877, 22.694], [2.05, 10.45, 24.508], [1.957, 3.555, 20.692], [5.546, 2.393, 24.453], [9.982, 7.146, 14.606], [3.903, 7.533, 20.304], [2.052, 5.2, 24.509], [3.8, 1.099, 24.082], [9.046, 2.393, 24.453], [3.799, 4.876, 22.694], [5.547, 7.643, 24.456], [9.049, 3.764, 22.982], [9.016, 1.033, 20.622], [7.3, 1.1, 24.08], [3.798, 10.126, 22.694], [8.563, 1.794, 13.678], [2.035, 2.303, 17.773], [5.548, 9.014, 22.983], [3.817, 2.311, 20.305], [7.295, 2.352, 22.497], [4.22, 8.702, 18.612], [9.055, 10.099, 19.089], [9.05, 5.202, 24.508], [9.011, 8.73, 20.78], [7.3, 4.879, 22.692], [9.25, 5.93, 17.151], [4.406, 8.352, 15.276], [1.465, 4.419, 16.678], [1.889, 1.058, 20.337], [3.635, 9.142, 12.493], [1.325, 1.332, 13.3], [8.277, 8.255, 13.768], [1.487, 7.022, 16.315], [0.383, 8.87, 15.74], [5.443, 2.644, 15.356], [8.863, 4.2, 12.538], [3.84, 3.807, 18.953], [8.907, 6.174, 20.159], [5.492, 6.5, 14.802], [5.488, 8.838, 20.831], [8.169, 2.803, 17.162], [5.453, 5.112, 18.335], [9.163, 3.918, 15.227], [4.459, 0.983, 14.921], [7.301, 1.189, 18.636], [4.758, 9.822, 13.965], [0.983, 6.036, 19.774]]}, "structure_after_r2SCAN": {"cell_angstrom": [10.5, 10.5, 30.0], "elements": "Si O O Si Si O O O O Si O O O Si O Si O Si O O O O Si O Si Si Si Si O O Si O O O Si Si Si Si O O O O Si O O O Si O O O O O O O O Si O O O O O O O O O Si O Si O Si O Si O O O Hf O O Hf O Hf Hf Hf O O Hf Hf O Hf O O O Hf O Hf O O O O O Hf Hf O O Hf O Hf O O O O O O Hf Hf O O Hf O O O O O Hf O Hf O O O Hf O Hf O O O Hf Hf O O Hf O O O O O O O O Lu Lu O Lu Sn O O O Lu O Lu Lu O O O Sn O", "tags": "011110101110101011011100011100110011010010000101001111111101111000100001212211212121211222211211112122212211112111122122121122222212211212112121111111111111111111111", "positions_angstrom": [[6.169, 8.598, 8.872], [1.36, 2.062, 15.199], [9.72, 3.178, 10.08], [10.115, 9.887, 11.096], [8.134, 7.284, 16.957], [3.147, 6.063, 7.113], [3.048, 5.422, 11.265], [7.966, 6.501, 6.37], [5.581, 8.114, 10.299], [7.974, 0.64, 14.484], [7.568, 4.143, 18.826], [3.481, 0.656, 8.533], [9.076, 8.572, 17.3], [1.668, 5.991, 7.803], [9.054, 10.058, 14.988], [1.436, 3.488, 6.504], [7.405, 7.366, 15.502], [8.35, 3.427, 13.726], [7.749, 8.847, 9.064], [10.114, 1.306, 18.156], [5.02, 1.162, 10.554], [1.212, 10.146, 11.473], [9.06, 3.06, 6.85], [9.16, 4.525, 7.494], [2.323, 1.757, 8.721], [10.202, 3.938, 11.448], [4.414, 4.993, 12.017], [1.739, 6.253, 10.864], [2.502, 4.258, 5.491], [5.231, 5.897, 5.713], [8.763, 7.822, 9.769], [7.034, 6.855, 18.079], [0.892, 1.212, 9.242], [1.892, 6.64, 9.283], [6.316, 7.175, 11.395], [8.941, 4.822, 19.469], [6.396, 6.218, 6.857], [2.157, 3.028, 16.181], [6.425, 4.864, 7.794], [9.197, 1.808, 7.883], [4.362, 5.353, 13.567], [5.918, 7.503, 7.713], [6.14, 3.351, 7.217], [2.119, 2.193, 7.168], [5.834, 2.175, 8.287], [2.924, 2.675, 9.94], [3.899, 4.96, 6.14], [6.235, 7.714, 12.928], [10.445, 3.09, 5.909], [4.702, 3.563, 6.468], [1.684, 7.569, 11.832], [3.17, 1.419, 12.426], [0.38, 5.386, 11.094], [0.685, 3.015, 12.281], [5.699, 5.71, 11.292], [3.88, 2.157, 11.199], [4.666, 3.429, 11.772], [9.297, 0.582, 10.356], [7.493, 2.953, 6.335], [3.677, 3.378, 15.8], [7.957, 7.221, 11.095], [10.116, 8.573, 10.159], [1.549, 9.503, 13.872], [9.209, 6.753, 8.701], [0.376, 6.528, 6.883], [5.028, 0.92, 8.951], [9.358, 9.594, 12.441], [9.854, 1.72, 9.366], [5.696, 10.062, 8.451], [9.309, 6.097, 7.253], [1.32, 4.409, 7.864], [2.072, 9.031, 12.402], [7.152, 10.275, 22.485], [6.742, 3.645, 13.911], [1.898, 2.54, 24.25], [5.402, 3.911, 22.775], [7.08, 9.287, 18.802], [4.57, 6.301, 16.607], [3.654, 6.494, 23.878], [2.035, 9.632, 16.796], [1.902, 3.91, 22.777], [5.416, 10.403, 19.012], [8.901, 9.161, 22.778], [5.449, 3.65, 20.63], [5.405, 5.349, 24.301], [7.054, 2.447, 20.221], [0.183, 7.879, 20.182], [7.151, 7.749, 22.293], [0.154, 6.496, 23.878], [0.149, 7.748, 22.293], [8.902, 7.791, 24.251], [10.142, 3.992, 18.668], [-0.032, 5.679, 15.553], [5.404, 10.599, 24.3], [1.824, 4.775, 18.624], [6.301, 3.793, 16.681], [8.941, 3.76, 20.743], [3.011, 6.534, 18.609], [1.899, 7.789, 24.253], [7.299, 1.514, 15.687], [1.901, 9.16, 22.779], [7.154, 6.496, 23.877], [3.647, 7.748, 22.294], [6.823, 10.192, 13.748], [0.152, 1.247, 23.875], [0.152, 10.274, 22.487], [1.69, 0.496, 18.209], [5.42, 1.201, 20.49], [2.002, 8.586, 20.676], [0.317, 9.519, 18.971], [0.148, 2.498, 22.291], [5.422, 6.474, 20.081], [3.733, 0.979, 18.598], [0.051, 2.33, 20.118], [7.074, 7.642, 20.037], [8.902, 10.599, 24.301], [3.646, 2.498, 22.292], [3.23, 7.8, 16.846], [0.154, 5.025, 22.488], [1.903, 10.598, 24.302], [1.797, 3.723, 20.491], [5.399, 2.541, 24.246], [9.956, 7.2, 14.432], [3.783, 7.687, 20.108], [1.905, 5.348, 24.302], [3.652, 1.247, 23.876], [8.899, 2.541, 24.247], [3.652, 5.024, 22.487], [5.4, 7.79, 24.249], [8.902, 3.912, 22.775], [8.878, 1.192, 20.416], [7.153, 1.247, 23.874], [3.651, 10.274, 22.488], [8.674, 1.807, 13.552], [1.875, 2.506, 17.723], [5.402, 9.162, 22.776], [3.639, 2.454, 20.092], [7.148, 2.5, 22.29], [4.134, 8.829, 18.425], [8.892, 10.25, 18.875], [8.903, 5.349, 24.301], [8.853, 8.889, 20.574], [7.153, 5.026, 22.485], [9.184, 5.985, 16.972], [4.367, 8.462, 15.161], [1.444, 4.522, 16.467], [1.72, 1.211, 20.155], [3.698, 9.176, 12.381], [1.282, 1.33, 13.254], [8.268, 8.312, 13.611], [1.418, 7.093, 16.187], [0.353, 8.927, 15.589], [5.465, 2.746, 15.21], [8.891, 4.231, 12.421], [3.716, 3.979, 18.785], [8.739, 6.32, 20.026], [5.473, 6.606, 14.768], [5.361, 9.014, 20.636], [8.246, 2.933, 17.042], [5.433, 5.168, 18.213], [9.163, 3.966, 15.085], [4.575, 1.014, 14.906], [7.136, 1.34, 18.47], [4.79, 9.915, 13.84], [0.724, 6.174, 19.5]]}, "run_times": ["melt and quench of 2 cells with the learned potential PET-MAD, 64 runs (165 atoms): 3,863 to 7,156 s each on 4 vCPUs (AMD EPYC).", "r²SCAN relaxation, 128 runs (165 atoms): 141 to 1,082 s each on 16 vCPUs (AMD EPYC, Intel Xeon).", "HSE06 single point, 4 runs (165 atoms): 471 to 678 s each on 16 vCPUs (AMD EPYC)."]}